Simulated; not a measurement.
{"formula": "MgTiCo2", "space_group": "P4/mmm", "property": "magnetic ordering temperature, exchange couplings and magnons", "method": {"name": "r²SCAN linear response, with a classical Monte Carlo", "program": "The DFT code and UppASD 6.0.2"}, "notes": ["The spins are turned slightly, with all the electrons free to relax, and the energy is mapped on E = −Σ J e·e over pairs of unit vectors, so a positive J favours parallel spins.", "The Curie–Weiss temperature is much rougher than an ordering temperature, and can have the wrong sign where couplings compete.", "A coupling's neighbours are the number of such pairs that an atom of its first site has, on average.", "The remaining notes are on the crystal's structure and ground state.", "r²SCAN puts the magnetic metals Cr, Fe and Co too low in energy beside many of their compounds, so one that has been made can seem unstable, most of all where that element is among its competing phases.", "r²SCAN can give a metal moments that are too large, or that the real one lacks, and can choose the wrong order."], "caution": "Some of these results are doubtful; see the notes after them.", "values": {"neel_temperature_K": 303, "mean_field_temperature_K": 376, "curie_weiss_temperature_K": 3.8, "model_keeps_the_order": true, "magnon_bandwidth_meV": 391, "fastest_magnon_speed_km_per_s": 100, "slowest_magnon_speed_km_per_s": 59, "mean_spins_by_hirshfeld_partitioning_μB": {"Co": 0.96}, "chief_couplings": [{"pair": "Co–Co", "distance_Å": 2.96, "neighbours": 2, "spins": "parallel", "J_meV": 13.6}, {"pair": "Co–Co", "distance_Å": 2.96, "neighbours": 2, "spins": "opposed", "J_meV": -4.3}, {"pair": "Co–Co", "distance_Å": 3.0, "neighbours": 2, "spins": "parallel", "J_meV": 15.0}, {"pair": "Co–Co", "distance_Å": 4.19, "neighbours": 2, "spins": "opposed", "J_meV": -6.5}, {"pair": "Co–Co", "distance_Å": 4.19, "neighbours": 2, "spins": "opposed", "J_meV": -0.7}, {"pair": "Co–Co", "distance_Å": 4.22, "neighbours": 8, "spins": "half opposed", "J_meV": -4.8}, {"pair": "Co–Co", "distance_Å": 5.15, "neighbours": 4, "spins": "opposed", "J_meV": -3.4}, {"pair": "Co–Co", "distance_Å": 5.15, "neighbours": 4, "spins": "opposed", "J_meV": -2.0}, {"pair": "Co–Co", "distance_Å": 5.92, "neighbours": 2, "spins": "parallel", "J_meV": 6.4}, {"pair": "Co–Co", "distance_Å": 5.92, "neighbours": 2, "spins": "parallel", "J_meV": -1.1}, {"pair": "Co–Co", "distance_Å": 6.0, "neighbours": 2, "spins": "parallel", "J_meV": 7.9}]}, "structure": {"cell": {"a": 4.187, "c": 3.001}, "sites": [["Mg", "1a", 0, 0, 0], ["Ti", "1c", 0.5, 0.5, 0], ["Co", "2e", 0, 0.5, 0.5]], "relaxed_in": "r²SCAN", "starting_structure": "a calculated one from the Alexandria database"}, "ground_state": {"method": "r²SCAN", "program": "dft", "energy_above_hull_meV_per_atom": 122, "magnetic_order": "antiferromagnetic"}, "notes_on_the_results": {"notes": ["In this calculation it is a metal. The spins of Co are given the atoms' own moments, by Hirshfeld's partitioning, since the DFT code's figure for the moment that turns with each is much smaller, or of the other sign. The magnons depend on that choice, and are rough.", "All of one atom's couplings add up to: Co +138 meV. In such a sum each counts as positive where it favours this order. The model fades them out between 12 and 24 Å, and each sum is of the faded ones, though the chief couplings are given whole. Pairs that the crystal's symmetry relates have different couplings in this order, which no Heisenberg model on a rigid lattice would give. One cause may be that the order strains the cell, so that the pairs' lengths differ from those listed by up to 0.03 Å. The couplings are therefore averaged for all but the magnons, and then add up to: Co +97.3 meV. In the model, parallel spins lie 48 meV per spin above this order, with the structure held.", "In the model this order is stable against every small turn, so no spiral, canting or other order lies lower.", "Moments this small change their size as they turn, which the model leaves out, so the temperatures may be wrong by a factor of two or more.", "The magnons are from linear spin-wave theory without anisotropy. The higher magnons would be broadened by the electrons' spin flips. The model holds these small moments at a fixed size, so its magnons may be far off.", "The response is on a k-mesh of 864 points, with a smearing of 0.1 eV.", "A metal's distant couplings converge slowly. In our test on 142 metals of up to 16 atoms, by the force theorem, a k-mesh 1.5 times as fine, with the couplings faded out by 36 Å, changed the mean-field temperature by a median 1%. It changed those stiffnesses and magnon speeds that we would give as values by a median 3%, and one in ten by over 14%, and it reversed the order's stability against small turns in 9 of the metals.", "The remaining notes are on the crystal's structure and ground state.", "Another structure of this formula, one from Alexandria in space group P4/mmm too but with its atoms arranged differently, lies 88 meV per atom below the crystal.", "In its magnetic order, a distortion strains the crystal by up to 1.0%, which is averaged out in the structure that is given."]}, "run_times": {"this_property": ["r²SCAN single point (8 atoms, 160 k-points, spin-polarised, light settings): 6 s on 4 vCPUs (AMD EPYC).", "r²SCAN single point with exchange couplings (8 atoms, 864 k-points, spin-polarised): 23 min on 8 vCPUs (Intel Xeon).", "UppASD, classical Heisenberg Monte Carlo temperature scan with the model's ground state and spin waves (4 spins and 4,364 couplings per cell, supercells of some thousands of spins): 6.0 min on 4 vCPUs (AMD EPYC).", "Together these used 3.4 vCPU-hours."]}}